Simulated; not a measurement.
{"material": "amorphous Be₀.₉Ba₀.₁O₁ on 4H-SiC", "family": "amorphous insulators on GaN and silicon carbide", "design": {"channel": "4H-SiC", "host": "Be", "guest": "Ba", "share": 0.1, "nitrogen": 0}, "what": "one cell of amorphous Be₀.₉Ba₀.₁O₁", "formula": "Ba7Be64O71", "method": "Quenched from the melt with the learned potential PET-MAD, which also gave the vibrations, and relaxed with its cell in r²SCAN (our DFT code). The gap with vibrations is from one snapshot, so its difference from the gap at rest is noisy. A gap is at Γ. It passes over one filled level for every 20 anions, and up to as many empty ones that are spread over fewer than ten atoms. The optical permittivity is from r²SCAN in VASP.", "check_against_measurements": {"summary": "Barriers for holes were compared with 18 photoemission values from three groups, mostly of simple oxides on GaN. A change of insulator within one group's values was 0.63 eV off, against 1.03 eV for predicting no change, but among the metal oxides alone it was hardly better than predicting no change. Barriers for electrons failed the same check (1.6 eV off, no better than no change), and oxynitrides, the interface's own dipole and the other properties are unchecked.", "properties": {"barrier for holes": {"bar": "missed, with an error in a change of 0.63 eV, where 0.5 was allowed and predicting no change gives 1.03", "least_change_taken_as_resolved": "0.65 eV"}}, "failed": {"barrier for electrons": "an error in a change of 1.63 eV, against a bar of 0.50 and 1.60 for predicting no change"}}, "known_limit": "Against 12 measured cases on GaN and SiC, ten of this method's conduction edges were within about 0.8 eV, as often high as low. MgO's was about 3 eV too low, and that of an oxide of Al and Ti 1.5 eV too high. So a change in the barrier for electrons between insulators was no better than predicting none.", "caveats": ["By our own rule, a cell is partly crystallised if its cations' strongest Bragg peak is over half a perfect crystal's. Glassy ones have 0.15 to 0.4 of it, and some lie between.", "The hybrid's gaps of these glasses can miss those of real films by about 2 eV either way. Silica's is 9.9 eV against a measured 8.9 (Afanas'ev and Stesmans, 2000), and MgO's barriers on GaN are 2.3 eV for holes and 0.1 for electrons, against a measured 1.2 and 2.8 (Supardan and colleagues, 2019)."], "quench_ps": 15.0, "partly_crystallised": false, "density_g_cm3": 3.065, "optical_permittivity_zz": 2.741, "gap_ev": {"r2scan": 4.725, "hse06": 5.808, "dielectric_dependent_pbe0": 7.636, "dielectric_dependent_pbe0_with_vibrations": 7.512}, "cations": {"Ba": {"anions_around": 7.143, "median_bond_angstrom": 2.824}, "Be": {"anions_around": 3.469, "median_bond_angstrom": 1.586}}, "largest_force_left_ev_angstrom": 0.03, "structure_from_learned_potential": {"lattice_angstrom": [[11.313, 0.0, 0.0], [0.0, 11.313, 0.0], [0.0, 0.0, 11.313]], "sites_fractional": [["Be", 0.5923, 0.3207, 0.7643], ["Be", 0.981, 0.8223, 0.4757], ["Ba", 0.3951, 0.6835, 0.4227], ["Be", 0.4789, 0.3925, 0.5085], ["O", 0.0731, 0.4286, 0.3385], ["Be", 0.4654, 0.9956, 0.9793], ["Be", 0.0829, 0.5013, 0.2167], ["O", 0.1216, 0.3094, 0.7959], ["O", 0.7247, 0.635, 0.5823], ["Ba", 0.5999, 0.7217, 0.7649], ["O", 0.03, 0.8184, 0.3416], ["Be", 0.1447, 0.097, 0.2627], ["Ba", 0.9214, 0.3337, 0.9958], ["Be", 0.5731, 0.5056, 0.3263], ["O", 0.5391, 0.3501, 0.6261], ["Be", 0.2256, 0.5161, 0.602], ["Be", 0.8375, 0.5294, 0.1588], ["O", 0.7567, 0.2185, 0.5954], ["Be", 0.1984, 0.4948, 0.0185], ["Be", 0.3424, 0.2385, 0.3117], ["O", 0.0094, 0.1122, 0.9973], ["O", 0.4791, 0.4849, 0.0451], ["Be", 0.0957, 0.2992, 0.3833], ["O", 0.0659, 0.6907, 0.7817], ["Be", 0.8494, 0.9564, 0.5089], ["O", 0.866, 0.9604, 0.8933], ["O", 0.3758, 0.8135, 0.7473], ["Be", 0.1487, 0.7057, 0.8866], ["Ba", 0.2396, 0.9786, 0.6078], ["O", 0.8373, 0.8188, 0.4897], ["O", 0.8614, 0.7681, 0.7316], ["O", 0.7004, 0.5478, 0.913], ["Be", 0.603, 0.8087, 0.0551], ["Be", 0.0039, 0.6224, 0.0384], ["O", 0.4602, 0.5475, 0.2502], ["O", 0.1551, 0.6172, 0.2932], ["O", 0.5392, 0.5012, 0.463], ["O", 0.4313, 0.9191, 0.4574], ["O", 0.0522, 0.1365, 0.6486], ["Be", 0.7047, 0.1217, 0.5045], ["O", 0.2318, 0.801, 0.9302], ["O", 0.7292, 0.3568, 0.7791], ["O", 0.8966, 0.1908, 0.8142], ["Be", 0.457, 0.1817, 0.4555], ["O", 0.3631, 0.3244, 0.2013], ["O", 0.9407, 0.3297, 0.6465], ["Be", 0.6132, 0.2527, 0.3026], ["Be", 0.4095, 0.4352, 0.9374], ["O", 0.245, 0.6547, 0.6295], ["O", 0.0052, 0.9647, 0.5015], ["Be", 0.6893, 0.349, 0.1561], ["Be", 0.1708, 0.5149, 0.3781], ["O", 0.9723, 0.5623, 0.155], ["Be", 0.015, 0.2302, 0.7439], ["Be", 0.2089, 0.3088, 0.9023], ["Be", 0.6015, 0.4451, 0.958], ["O", 0.3902, 0.3064, 0.4446], ["O", 0.8119, 0.4012, 0.173], ["O", 0.8033, 0.0599, 0.4223], ["Be", 0.4329, 0.8134, 0.141], ["Be", 0.6114, 0.1975, 0.0628], ["Be", 0.4388, 0.4538, 0.7132], ["O", 0.8408, 0.9911, 0.6535], ["Ba", 0.6149, 0.9764, 0.295], ["Be", 0.2381, 0.7424, 0.0591], ["Be", 0.1419, 0.1111, 0.0309], ["O", 0.1792, 0.0391, 0.1377], ["Be", 0.5956, 0.0881, 0.8531], ["O", 0.3734, 0.903, 0.2281], ["O", 0.1644, 0.8089, 0.1589], ["O", 0.361, 0.6979, 0.102], ["Ba", 0.9629, 0.9147, 0.1113], ["O", 0.657, 0.9724, 0.8048], ["O", 0.4091, 0.1176, 0.3383], ["Be", 0.2295, 0.3253, 0.1862], ["Be", 0.0419, 0.2389, 0.5564], ["O", 0.1857, 0.2326, 0.2843], ["Be", 0.9294, 0.6538, 0.8185], ["Ba", 0.9083, 0.5753, 0.4157], ["O", 0.2316, 0.192, 0.9666], ["Be", 0.1082, 0.6478, 0.6444], ["O", 0.0318, 0.9209, 0.7287], ["Be", 0.7405, 0.9115, 0.8981], ["O", 0.59, 0.3797, 0.2554], ["O", 0.2065, 0.9853, 0.3495], ["O", 0.3064, 0.4049, 0.6574], ["Be", 0.6732, 0.5419, 0.4915], ["O", 0.3213, 0.1966, 0.7543], ["O", 0.9558, 0.2439, 0.4402], ["O", 0.2632, 0.4932, 0.467], ["O", 0.3608, 0.0045, 0.8909], ["Be", 0.0099, 0.7897, 0.6965], ["Be", 0.9282, 0.0842, 0.8934], ["Be", 0.0662, 0.9579, 0.3719], ["O", 0.6817, 0.598, 0.3417], ["O", 0.6344, 0.0052, 0.5632], ["O", 0.6468, 0.3257, 0.0236], ["Be", 0.9204, 0.1225, 0.3821], ["Be", 0.4485, 0.1837, 0.6922], ["Be", 0.9877, 0.0166, 0.635], ["O", 0.561, 0.1838, 0.7706], ["O", 0.9007, 0.519, 0.7827], ["Be", 0.7702, 0.6604, 0.9927], ["Be", 0.7067, 0.0033, 0.6779], ["Be", 0.1192, 0.7441, 0.2701], ["Be", 0.4647, 0.4157, 0.1904], ["O", 0.4436, 0.5891, 0.7062], ["O", 0.7083, 0.7991, 0.9711], ["O", 0.5646, 0.0923, 0.9876], ["Be", 0.2377, 0.2994, 0.7127], ["Be", 0.3087, 0.1285, 0.873], ["Be", 0.2363, 0.9277, 0.2007], ["Be", 0.8075, 0.739, 0.5981], ["O", 0.7553, 0.4112, 0.4962], ["O", 0.9092, 0.6715, 0.9575], ["Be", 0.3565, 0.984, 0.3481], ["O", 0.2754, 0.4267, 0.9303], ["Be", 0.6698, 0.6665, 0.2254], ["O", 0.0073, 0.064, 0.2941], ["Be", 0.5008, 0.9993, 0.5413], ["Be", 0.8159, 0.2643, 0.7199], ["O", 0.4901, 0.8721, 0.0222], ["Be", 0.8949, 0.9106, 0.7619], ["Be", 0.9838, 0.455, 0.6914], ["Be", 0.7719, 0.4806, 0.813], ["O", 0.7569, 0.6329, 0.1286], ["O", 0.1614, 0.2848, 0.5112], ["Be", 0.2765, 0.3591, 0.5092], ["O", 0.4348, 0.1128, 0.5763], ["Be", 0.8531, 0.3105, 0.528], ["O", 0.5829, 0.768, 0.1846], ["Be", 0.3294, 0.8685, 0.8621], ["O", 0.5017, 0.4067, 0.841], ["Be", 0.662, 0.3148, 0.5456], ["O", 0.0818, 0.5138, 0.6218], ["O", 0.607, 0.2125, 0.4351], ["O", 0.0333, 0.7376, 0.5697], ["Be", 0.3497, 0.6862, 0.7051], ["O", 0.655, 0.183, 0.1933], ["O", 0.1535, 0.4208, 0.1225], ["O", 0.1377, 0.6176, 0.9975], ["Be", 0.4365, 0.5921, 0.1259]]}, "structure_after_r2scan": {"lattice_angstrom": [[11.234, -0.148, -0.17], [-0.148, 11.269, -0.127], [-0.17, -0.127, 11.449]], "sites_fractional": [["Be", 0.5947, 0.3239, 0.7626], ["Be", 0.9792, 0.8164, 0.4764], ["Ba", 0.38, 0.6823, 0.4046], ["Be", 0.483, 0.3979, 0.5059], ["O", 0.0637, 0.4229, 0.3307], ["Be", 0.4675, 0.0016, 0.9765], ["Be", 0.0837, 0.5004, 0.2138], ["O", 0.1259, 0.314, 0.7977], ["O", 0.7325, 0.6207, 0.5952], ["Ba", 0.6048, 0.7231, 0.7627], ["O", 0.0219, 0.8101, 0.3425], ["Be", 0.1363, 0.089, 0.2601], ["Ba", 0.9134, 0.3348, 0.0076], ["Be", 0.5806, 0.5203, 0.3291], ["O", 0.5497, 0.3585, 0.6213], ["Be", 0.2266, 0.5154, 0.598], ["Be", 0.8434, 0.55, 0.1518], ["O", 0.756, 0.2108, 0.5996], ["Be", 0.2047, 0.4937, 0.0205], ["Be", 0.3337, 0.2294, 0.3128], ["O", 0.0027, 0.1201, 0.0062], ["O", 0.4971, 0.524, 0.019], ["Be", 0.09, 0.2953, 0.3773], ["O", 0.0761, 0.6947, 0.779], ["Be", 0.8457, 0.9464, 0.5105], ["O", 0.8689, 0.9636, 0.8886], ["O", 0.3813, 0.8102, 0.7568], ["Be", 0.1582, 0.7061, 0.8863], ["Ba", 0.2392, 0.9614, 0.6188], ["O", 0.8355, 0.8068, 0.4945], ["O", 0.869, 0.7665, 0.7324], ["O", 0.7155, 0.5529, 0.9135], ["Be", 0.5971, 0.8143, 0.0419], ["Be", 0.0131, 0.6274, 0.0313], ["O", 0.4576, 0.5386, 0.245], ["O", 0.1532, 0.6144, 0.2992], ["O", 0.5454, 0.5087, 0.4627], ["O", 0.4208, 0.9141, 0.4575], ["O", 0.0543, 0.1387, 0.6479], ["Be", 0.7029, 0.1127, 0.5057], ["O", 0.2387, 0.8028, 0.9388], ["O", 0.7345, 0.3572, 0.7831], ["O", 0.9013, 0.1936, 0.8148], ["Be", 0.4527, 0.1802, 0.4584], ["O", 0.3601, 0.3135, 0.2057], ["O", 0.9405, 0.3294, 0.6496], ["Be", 0.6184, 0.2493, 0.3063], ["Be", 0.4186, 0.4512, 0.9297], ["O", 0.25, 0.6563, 0.6222], ["O", 0.0023, 0.9621, 0.5011], ["Be", 0.6828, 0.3748, 0.1631], ["Be", 0.1604, 0.5101, 0.3816], ["O", 0.9803, 0.5643, 0.1424], ["Be", 0.0169, 0.2341, 0.7423], ["Be", 0.2106, 0.309, 0.9071], ["Be", 0.6085, 0.4601, 0.9589], ["O", 0.3913, 0.3067, 0.4451], ["O", 0.8058, 0.4273, 0.1827], ["O", 0.7973, 0.0478, 0.4242], ["Be", 0.4301, 0.8135, 0.1356], ["Be", 0.6128, 0.2033, 0.0685], ["Be", 0.4403, 0.4532, 0.7123], ["O", 0.8398, 0.9859, 0.6521], ["Ba", 0.6019, 0.9753, 0.2959], ["Be", 0.2355, 0.7365, 0.0626], ["Be", 0.1376, 0.1114, 0.0338], ["O", 0.1716, 0.0328, 0.1354], ["Be", 0.5959, 0.0936, 0.8508], ["O", 0.3707, 0.9031, 0.2239], ["O", 0.1558, 0.7997, 0.1595], ["O", 0.357, 0.6935, 0.1111], ["Ba", 0.9553, 0.9085, 0.1047], ["O", 0.6567, 0.9792, 0.8017], ["O", 0.4005, 0.1133, 0.343], ["Be", 0.2257, 0.321, 0.1855], ["Be", 0.0446, 0.2318, 0.551], ["O", 0.1779, 0.2277, 0.2796], ["Be", 0.9386, 0.6586, 0.8177], ["Ba", 0.8884, 0.5693, 0.4057], ["O", 0.2279, 0.1897, 0.9673], ["Be", 0.1128, 0.6493, 0.6418], ["O", 0.0351, 0.926, 0.7304], ["Be", 0.7399, 0.9212, 0.8946], ["O", 0.5917, 0.3786, 0.2685], ["O", 0.1998, 0.9777, 0.3434], ["O", 0.3071, 0.4018, 0.6543], ["Be", 0.6713, 0.5146, 0.5319], ["O", 0.3176, 0.1948, 0.7571], ["O", 0.9479, 0.2368, 0.442], ["O", 0.2605, 0.488, 0.4648], ["O", 0.3623, 0.0092, 0.8881], ["Be", 0.016, 0.7923, 0.6979], ["Be", 0.9289, 0.0899, 0.8953], ["Be", 0.0598, 0.9512, 0.3707], ["O", 0.6789, 0.6157, 0.3196], ["O", 0.6286, 0.0014, 0.5636], ["O", 0.6426, 0.3367, 0.0343], ["Be", 0.9145, 0.1115, 0.3843], ["Be", 0.4405, 0.1745, 0.6976], ["Be", 0.989, 0.0168, 0.634], ["O", 0.5583, 0.1868, 0.7684], ["O", 0.9112, 0.5212, 0.7857], ["Be", 0.7802, 0.6744, 0.9869], ["Be", 0.7059, 0.0041, 0.6768], ["Be", 0.1096, 0.738, 0.2699], ["Be", 0.4587, 0.4036, 0.2274], ["O", 0.4462, 0.5877, 0.706], ["O", 0.7072, 0.8094, 0.9657], ["O", 0.5713, 0.0969, 0.9849], ["Be", 0.2398, 0.301, 0.7184], ["Be", 0.3044, 0.1284, 0.8745], ["Be", 0.2301, 0.9225, 0.1981], ["Be", 0.814, 0.7301, 0.6034], ["O", 0.7535, 0.4018, 0.5017], ["O", 0.9209, 0.6878, 0.9542], ["Be", 0.3474, 0.9796, 0.3497], ["O", 0.2848, 0.4258, 0.9377], ["Be", 0.6742, 0.6817, 0.2086], ["O", 0.9993, 0.0559, 0.2943], ["Be", 0.4937, 0.9969, 0.5414], ["Be", 0.8187, 0.2648, 0.723], ["O", 0.4792, 0.8723, 0.0109], ["Be", 0.8978, 0.9114, 0.7612], ["Be", 0.9883, 0.4565, 0.6923], ["Be", 0.7821, 0.4831, 0.8153], ["O", 0.774, 0.6602, 0.1231], ["O", 0.1592, 0.2803, 0.5009], ["Be", 0.2762, 0.3553, 0.5083], ["O", 0.4288, 0.1111, 0.5773], ["Be", 0.8536, 0.3028, 0.5332], ["O", 0.58, 0.7738, 0.1685], ["Be", 0.3427, 0.8656, 0.8752], ["O", 0.5044, 0.4076, 0.8349], ["Be", 0.6601, 0.3019, 0.5466], ["O", 0.0835, 0.5137, 0.6192], ["O", 0.6058, 0.2052, 0.4363], ["O", 0.0395, 0.7417, 0.5719], ["Be", 0.3548, 0.6853, 0.7037], ["O", 0.6502, 0.1772, 0.1975], ["O", 0.1561, 0.4195, 0.1219], ["O", 0.1447, 0.6142, 0.9919], ["Be", 0.4431, 0.5922, 0.1222]]}, "run_times": ["r²SCAN and HSE06 on the channel's crystal in our DFT code (8 atoms): 8 s on 16 vCPUs (Intel Xeon).", "melt, quench and vibrations of the glass with PET-MAD, 6 runs (142 atoms): 3,108 to 4,304 s each on 4 vCPUs (AMD EPYC).", "r²SCAN relaxation of the glass in our DFT code, 6 runs (142 atoms): 207 to 652 s each on 16 vCPUs (Intel Xeon).", "levels of the glass in our DFT code, once with HSE06 and twice with dielectric-dependent PBE0, 6 runs (142 atoms): 235 to 383 s each on 16 vCPUs (Intel Xeon).", "melt and quench of the insulator on the channel with PET-MAD, 10 runs (312 atoms): 708 to 2,829 s each on 16 vCPUs (AMD EPYC, Intel Xeon).", "r²SCAN relaxation of the stack in our DFT code, 10 runs (408 atoms): 236 to 445 s each on 16 vCPUs (Intel Xeon)."]}